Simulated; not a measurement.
{"formula": "CeVO4", "space_group": "I4_1/amd", "property": "the elastic constants, and the bulk, shear and Young's moduli", "method": {"name": "small strains, starting from the crystal as relaxed in r²SCAN+rVV10", "program": "our DFT code", "run_in": "r²SCAN+rVV10", "as_run": ["Our DFT code strained the relaxed crystal, in r²SCAN+rVV10."], "in_general": "The cell is strained slightly along each independent direction, its atoms are relaxed, and the elastic constants are read from the stresses, in the ground state's own method and magnetic order. The moduli are Hill's means for a dense polycrystal at 0 K. They say how a perfect crystal gives at first, and nothing of when it yields or breaks. Our DFT code, VASP or ABINIT gives the forces and stresses, and our own scripts fit the constants to them. Outside our DFT code they also relax the atoms, and they correct VASP's stress for its cutoff.", "caveats": ["The ground state's runs didn't search the filling of the open d or f shell, so a state of lower energy, perhaps with a gap, may have been missed."]}, "notes": ["Our DFT code strained the relaxed crystal, in r²SCAN+rVV10."], "caution": "Some of these results are doubtful; see the notes after them.", "values": {"bulk_modulus_in_GPa": 112, "shear_modulus_in_GPa": 38, "Young's_modulus_in_GPa": 101}, "structure": {"origin_choice": 2, "cell": {"a": 7.348, "c": 6.454}, "sites": [["Ce", "4a", 0, 0.75, 0.125], ["V", "4b", 0, 0.25, 0.375], ["O", "16h", 0, 0.0702, 0.2056]], "relaxed_in": "r²SCAN+rVV10", "starting_structure": "a measured one from the Crystallography Open Database"}, "notes_on_the_results": {"notes": ["Elastic constants in GPa (atoms relaxed under strains of about 2%, x along a and y in the plane of a and b): C₁₁ = 206, C₁₂ = 29.0, C₁₃ = 69.4, C₃₃ = 290, C₄₄ = 39.2, C₆₆ = 6.7.", "A polycrystal, by Hill's mean: bulk modulus 112 GPa, shear modulus 37.6 GPa, Young's modulus 101 GPa, Poisson's ratio 0.35. The crystal is so anisotropic that the mean is only a rough guide, since Reuss's and Voigt's bounds put the shear modulus between 22.5 and 52.7 GPa."]}, "run_times": {"this_calculation": ["Our DFT code, r²SCAN+rVV10 relaxation in a fixed cell for the elastic constants, 5 runs (12 atoms, 11×11×11 k-mesh, spin-polarised): from 1.9 min (3 steps) to 8.8 min (8 steps) on 16 vCPUs, summing to 25 min."]}}